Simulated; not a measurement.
{"formula": "Cu3VS4", "space_group": "P-43m", "property": "the electronic and static permittivities, Born charges and optical vibrations at Γ", "method": {"name": "the dielectric response, starting from the crystal as relaxed in r²SCAN+D4", "program": "our DFT code", "run_in": "r²SCAN+D4", "as_run": ["Our DFT code calculated the response to a field by perturbation theory in r²SCAN, and the vibrations at Γ from displacements in r²SCAN+D4, for the relaxed crystal."], "by_quantity": ["birefringence: r²SCAN, of the electrons alone, at long wavelengths; in size", "electronic permittivity: r²SCAN", "refractive index: r²SCAN, of the electrons alone, at long wavelengths"], "in_general": "Perturbation theory gives the electronic permittivity and, except in most magnets, the Born charges. Where it can't take the ground state's functional, another stands in. Harmonic vibrations give the ions' part. Against measurements, r²SCAN's electronic permittivity was typically 5% off (HSE06's 2%), at worst 31% high or 66% low, and the top frequency 3%. Across 120 crystals, r²SCAN's static permittivity was typically 4% off below 20, and 21% above. Our DFT code gives the electrons' response and force constants. A repeat uses VASP. Our own scripts take slopes where runs give only forces or Berry phases, impose symmetry and sum rules, find the modes, and apply Gonze and Lee's formulas."}, "notes": ["Our DFT code calculated the response to a field by perturbation theory in r²SCAN, and the vibrations at Γ from displacements in r²SCAN+D4, for the relaxed crystal."], "structure": {"cell": {"a": 5.342}, "sites": [["Cu", "3c", 0, 0.5, 0.5], ["V", "1b", 0.5, 0.5, 0.5], ["S", "4e", 0.2618, 0.2618, 0.2618]], "relaxed_in": "r²SCAN+D4", "starting_structure": "a measured one from the Crystallography Open Database"}, "values": {"electronic_permittivity": "6.96 (in r²SCAN)", "static_permittivity": 7.3, "refractive_index": "2.638 (in r²SCAN)", "birefringence": "0 (in r²SCAN)", "lowest_optical_vibration_at_Γ_in_cm⁻¹": 93, "highest_vibration_at_Γ_without_the_longitudinal_shift_in_cm⁻¹": 452, "highest_vibration_at_Γ_with_the_longitudinal_shift_in_cm⁻¹": 461}, "notes_on_the_results": {"notes": ["Electronic permittivity ε∞, with the ions held: 6.96. Well below the gap and above the vibrations, the mean gives a refractive index of 2.638.", "Born charges in e, as means over directions: Cu +0.15 (principal values −0.18, +0.32 and +0.32), V +1.54, S −0.50 (principal values −1.75, +0.13 and +0.13).", "Static permittivity, with the ions free and the cell held: 7.32. Of the 0.36 that the ions add to the mean, 0.25 comes from the vibration at 452 cm⁻¹ (kinetic energy 51% V and 46% S), 0.08 from that at 216 cm⁻¹ (38% Cu, 36% S and 26% V) and 0.03 from that at 298 cm⁻¹ (82% S and 16% Cu). The polar vibrations' mean frequency, weighted by what each adds and taken over inverse squares, is 333 cm⁻¹.", "Optical vibrations at Γ, without the longitudinal shift, in cm⁻¹: 93 (×3), 162* (×3), 216* (×3), 279 (×3), 298* (×3), 318 (×2), 396, 452* (×3). Those marked * are infrared-active. The lowest one's kinetic energy is 84% Cu and 16% S, and the highest one's 51% V and 46% S. With the field that a long polar wave brings, the highest frequency in any direction is 461 cm⁻¹."]}, "run_times": {"this_calculation": ["Our DFT code, r²SCAN+D4 finite-difference Γ-point phonons with their ground state (8 atoms, 5×5×5 k-mesh): 21 s on 16 vCPUs (Intel Xeon).", "Our DFT code, r²SCAN DFPT permittivity and Born charges with their ground state (8 atoms, 5×5×5 k-mesh, 6×6×6 k-mesh for the field's response in a reduced basis, 10×10×10 k-mesh for the sum of the electric susceptibility): 86 s on 4 vCPUs (AMD EPYC).", "Together these used 11 vCPU-minutes."]}}